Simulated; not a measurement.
{"formula": "Sc6Rh2Ga", "space_group": "Immm", "property": "electric field gradients and quadrupole couplings", "method": {"name": "r²SCAN", "program": "dft", "known_error": "In our tests on 74 crystals, 83 quadrupole couplings of various elements lay typically 10% from the measured ones, and within 25% four times in five, though small ones can be far off."}, "notes": ["The gradients are for atoms at rest. Vzz is the tensor's principal value of largest size. A coupling is the size of eQVzz/h, for the isotope's tabulated quadrupole moment Q (Stone, IAEA, INDC(NDS)-0833, 2021). A site's number counts its element's sites in the structure's order."], "caution": "Some of these results are doubtful; see the notes after them.", "values": {"sites": {"Sc1": {"Vzz_1e21_V_per_m2": 2.82, "asymmetry": 0.59, "isotope": "45Sc", "quadrupole_coupling_size_MHz": 15.0, "highest_NQR_line_MHz": 3.1}, "Sc2": {"Vzz_1e21_V_per_m2": -0.99, "asymmetry": 0.34, "isotope": "45Sc", "quadrupole_coupling_size_MHz": 5.28, "highest_NQR_line_MHz": 1.12}, "Sc3": {"Vzz_1e21_V_per_m2": -3.83, "asymmetry": 0.1, "isotope": "45Sc", "quadrupole_coupling_size_MHz": 20.4, "highest_NQR_line_MHz": 4.36}, "Rh1": {"Vzz_1e21_V_per_m2": 15.2, "asymmetry": 0.07}, "Rh2": {"Vzz_1e21_V_per_m2": 8.62, "asymmetry": 0.84}, "Ga1": {"Vzz_1e21_V_per_m2": 3.3, "asymmetry": 0.89, "Vzz_axis": "along b", "isotope": "69Ga", "quadrupole_coupling_size_MHz": 13.6, "highest_NQR_line_MHz": 7.66}, "Ga2": {"Vzz_1e21_V_per_m2": 1.17, "asymmetry": 0.82, "Vzz_axis": "along c", "isotope": "69Ga", "quadrupole_coupling_size_MHz": 4.83, "highest_NQR_line_MHz": 2.67}}}, "structure": {"cell": {"a": 8.755, "b": 8.822, "c": 9.53}, "sites": [["Sc", "8l", 0, 0.302, 0.24], ["Sc", "8m", 0.2012, 0, 0.1698], ["Sc", "8n", 0.282, 0.3195, 0], ["Rh", "4g", 0, 0.1661, 0], ["Rh", "4i", 0, 0, 0.3619], ["Ga", "2b", 0, 0.5, 0.5], ["Ga", "2d", 0.5, 0, 0.5]], "relaxed_in": "r²SCAN", "starting_structure": "a calculated one from the Alexandria database"}, "ground_state": {"method": "r²SCAN", "program": "dft", "energy_above_hull_meV_per_atom": 36, "magnetic_order": "none"}, "notes_on_the_results": {"notes": ["By Löwdin's projections, Ga1's p orbital along the axis of Vzz holds 1.01 electrons, and the two across it 1.06 each on average; Ga2's p orbital along the axis of Vzz holds 0.99 electrons, and the two across it 0.98 each on average. These counts move charge from anions to cations, so they compare only between sites with like neighbours, and to about 0.03 electron. In our tests an imbalance of under 0.2 electron followed the gradient poorly.", "At Sc1, Sc2, Sc3, Rh1 and Rh2, a coarser mesh of k-points may change the gradient by up to a quarter, or by 0.04 × 10²¹ V/m² where it is small.", "Where the asymmetry is near 1, Vzz's sign and axis say little."]}, "run_times": {"this_property": ["r²SCAN single point with electric field gradients, 2 runs (18 atoms): 21 s (256 k-points) and 25 s (500 k-points) on 16 vCPUs (AMD EPYC).", "r²SCAN single point (18 atoms, 256 k-points): 26 s on 16 vCPUs (AMD EPYC).", "Together these used 19 vCPU-minutes."]}}